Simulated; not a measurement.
{"formula": "CoNiPt", "space_group": "P2_1/m", "property": "orbital make-up of the electronic states", "method": {"name": "r²SCAN, with Löwdin's projections of the states", "program": "our DFT code", "known_error": "In our tests on 61 crystals, our DFT code and VASP agreed within 0.05 eV on a centre and 1 point on a share nine times in ten, but another choice of orbitals often changes a share by 10 to 60% of itself, and typically moves a centre by 0.1 eV, or by 0.3 for an early metal's d and 0.7 for a metal's p."}, "notes": ["Our DFT code projects the states on free atoms' orbitals, made orthogonal by Löwdin's method, and our own script averages over energy, so counts and shares are approximate.", "A shell's centre is the mean energy of the middle 80% of its filled states, over all its element's atoms, and its marks are the means around their 10% and 90% points. Its count includes its share of the bonds, so a formally empty shell has one too.", "Energies are from the Fermi level, and states are counted down to −12 eV. A shell may have gaps between its marks, so its centre is a mean and needn't be a level. Weight in a distant band can pull a mark far out, and the centre too.", "Densities of states are of both spins, and are converged to about 5%, except beside narrow peaks and in dips. Those at the Fermi level are averaged over about 0.1 eV, so beside a steep edge they take in its tail.", "The rest of the states lies in shells that aren't named, such as most elements' outer s, or in no orbital, as between the atoms. Most metals' empty p shells aren't projected on, so their neighbours' counts and shares take in part of that weight.", "These states are calculated without spin–orbit coupling, which would split Pt 5d.", "The remaining notes are on the crystal's structure and ground state.", "r²SCAN puts the magnetic metals Cr, Fe and Co too low in energy beside many of their compounds, so one that has been made can seem unstable, most of all where that element is among its competing phases.", "r²SCAN can give a metal moments that are too large, or that the real one lacks, and can choose the wrong order."], "caution": "The crystal's structure or ground state is in some doubt; see the notes after the results.", "structure": {"cell": {"a": 4.518, "b": 2.64, "c": 6.478, "beta": 104.05}, "sites": [["Co", "2e", 0.0316, 0.25, 0.332], ["Ni", "2e", 0.2262, 0.25, 0.9934], ["Pt", "2e", 0.4729, 0.25, 0.6822]], "relaxed_in": "r²SCAN", "starting_structure": "a calculated one from the Alexandria database"}, "values": {"filled_shells": {"Co 3d": {"electrons_per_atom": 7.7, "centre_eV": -2.73, "lower_mark_eV": -5.0, "upper_mark_eV": -0.7}, "Ni 3d": {"electrons_per_atom": 8.8, "centre_eV": -2.26, "lower_mark_eV": -4.3, "upper_mark_eV": -0.8}, "Pt 5d": {"electrons_per_atom": 9.0, "centre_eV": -4.01, "lower_mark_eV": -6.3, "upper_mark_eV": -1.2}}, "states_at_the_fermi_level_per_eV_per_atom": 0.95, "mean_states_per_eV_per_atom_in_ranges_from_the_fermi_level": {"−1.5 to 0 eV": 1.39, "−0.3 to 0 eV": 1.03, "0 to 0.3 eV": 0.96, "0 to 1.5 eV": 0.85}, "shares_at_the_fermi_level_percent": {"Co 3d": 39, "Ni 3d": 34, "Pt 5d": 16, "the rest": 10}, "states_at_the_fermi_level_per_eV_per_atom_of_its_element": {"Co 3d": 1.12, "Ni 3d": 0.98, "Pt 5d": 0.47}}, "ground_state": {"method": "r²SCAN", "program": "our DFT code", "energy_above_hull_meV_per_atom": 92, "magnetic_order": "ferromagnetic"}, "notes_on_the_results": {"notes": ["Within 1.5 eV of the Fermi level the density of states, per eV and atom and averaged over about 0.1 eV, is highest (2.32) at −1.30 eV. Within 1.5 eV of the Fermi level it is lowest (0.34) at the upper end of that range.", "The remaining notes are on the crystal's structure and ground state.", "Another structure of this formula, one from Alexandria in space group Imm2, lies 67 meV per atom below the crystal."]}, "run_times": {"this_property": ["Our DFT code, r²SCAN single point with density of states (6 atoms, 624 k-points, 4,125-point k-mesh for the density of states, spin-polarised): 44 s on 16 vCPUs (AMD EPYC)."]}}